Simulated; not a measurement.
{"formula": "Tl3MoBr7", "space_group": "Cm", "property": "magnetic ground state among collinear orders", "method": {"name": "r²SCAN+U+rVV10 (U = 2.7 eV on Mo)", "program": "dft", "known_error": "On oxides and halides with a U in our tests, it told rightly whether a magnet has a net moment or is an antiferromagnet in 158 of 184, missed measured ordered moments by 0.3 μB on average, and gave an order to 10 of 11 that really have none. Its competing phases and elements may have used any of our builds. Put on one zero, their energies agreed within 0.13 meV per atom in nine of ten, but about one magnetic run in fifty ended in another state."}, "notes": ["The moments are spins alone, and a site's is that within a sphere whose radius is about 0.4 of its atom's shortest bond. That holds only a third to three quarters of a 4d or 5d ion's spin.", "A label such as Tl2 counts that element's sites, in the structure's order.", "The values with spin–orbit coupling rest on a further run, with no atom moved and the spins started along c. All the others leave it out."], "caution": "Some of these results are doubtful; see the notes after them.", "structure": {"cell": {"a": 9.257, "b": 10.574, "c": 7.208, "beta": 101.78}, "sites": [["Tl", "2a", 0, 0, 0], ["Tl", "4b", -0.0053, 0.2731, 0.5132], ["Mo", "2a", 0.4949, 0, 0.0147], ["Br", "2a", 0.3348, 0, 0.2749], ["Br", "2a", 0.6545, 0, 0.7543], ["Br", "2a", 0.994, 0, 0.5161], ["Br", "4b", 0.1631, 0.3222, 0.1956], ["Br", "4b", 0.3259, 0.1774, 0.8331]], "relaxed_in": "r²SCAN+U+rVV10 (U = 2.7 eV on Mo)", "starting_structure": "a calculated one from the Alexandria database"}, "values": {"magnetic_order": "antiferromagnetic", "kind_of_order_is_decided_in_this_method": false, "net_moment_μB_per_formula_unit": 0.0, "site_moments_μB": {"Tl2": [0.1, -0.1], "Mo": [2.23, -2.23], "Br1": [0.07, -0.07], "Br2": [0.07, -0.07], "Br3": [0.18, -0.18], "Br4": [0.04, -0.04], "Br5": [0.04, -0.04]}, "with_spin_orbit": {"sizes_of_spin_moments_μB": {"Mo": 2.23, "Br": {"from": 0.04, "to": 0.17}}}, "without_it_on_the_same_k_points": {"sizes_of_spin_moments_μB": {"Mo": 2.23, "Br": {"from": 0.04, "to": 0.18}}}, "list_of_orders": [{"order": "the ground state's order (spins opposed in all of the Mo–Mo pairs at 7.03 Å and none at 7.21 Å)", "energy_meV_per_magnetic_atom": -2.2}, {"order": "parallel spins", "energy_meV_per_magnetic_atom": 0}, {"order": "spins opposed in 1/4 of the Mo–Mo pairs at 7.03 Å and none at 7.21 Å", "energy_meV_per_magnetic_atom": 47}, {"order": "spins opposed in half of the Mo–Mo pairs at 7.03 Å and none at 7.21 Å", "energy_meV_per_magnetic_atom": 76}]}, "ground_state": {"method": "r²SCAN+U+rVV10", "program": "dft", "energy_above_hull_meV_per_atom": 52}, "notes_on_the_results": {"notes": ["By their coarse meshes of k-points, the list's energies can be several meV off.", "The crystal's relaxation moved far from the starting structure.", "The magnetic order is undecided, since the lowest states are too close to rank with confidence. One of them has a net moment of 2.0 μB per formula unit, and the values are for another. Spins are opposed in all of the Mo–Mo pairs at 7.03 Å and in none at 7.21 Å. The spins form alternating (010) layers, 5.3 Å apart. With its spins parallel, the net moment is 2.02 μB per formula unit, which counts the spin outside the spheres too.", "This is the lowest state found from 12 collinear starts. The list's distances and energies, per Mo, are from rougher runs with fewer k-points, on the structure relaxed from parallel spins. With the full k-points, and relaxed only where that promised a gain, this state lies 3.0 meV per Mo below parallel spins. Relaxing this order promised next to no gain, so its structure is the one to which the parallel start relaxed. The list leaves out further states, from +86 up.", "The electrons with a U may settle in several states, and this is the lowest that a search found in this cell.", "The gap in r²SCAN+U+rVV10 may be too narrow, but a U on Mo or W can also open a gap in a crystal that is really a metal."]}}